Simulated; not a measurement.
{"formula": "Ti2FePdCu2Al2", "space_group": "P-4m2", "property": "Bader charges", "method": {"name": "r²SCAN, with Bader's analysis of the density", "program": "our DFT code", "known_error": "In our tests on over 100 crystals, our DFT code's and VASP's mean charges of an element differed by 0.01 e in the median, and by about 0.3 e at most, in perchlorates, where our DFT code's match a calculation with all the electrons."}, "notes": ["Sites are numbered by element in the order of the structure's list, and are given only where an element's atoms differ by 0.05 e or more.", "A Bader charge is not an oxidation state: in a salt it's usually smaller, and in an alloy it also counts how the atoms share the space.", "Our own script averages the atoms' charges, and gives any maximum of the density on a bond between two like atoms of a non-metal or metalloid to those atoms.", "Electrons between the atoms, as in an electride, count as an atom's unless the density has a maximum there.", "The remaining notes are on the crystal's structure and ground state.", "r²SCAN puts the magnetic metals Cr, Fe and Co too low in energy beside many of their compounds, so one that has been made can seem unstable, most of all where that element is among its competing phases.", "r²SCAN can give a metal moments that are too large, or that the real one lacks, and can choose the wrong order."], "values": {"mean_charges_e": {"Ti": 1.35, "Fe": -1.41, "Pd": -1.86, "Cu": -1.02, "Al": 1.3}, "charges_of_unlike_sites_e": {"Cu1": -1.16, "Cu2": -0.88}, "mean_basin_volumes_Å3": {"Ti": 10.0, "Fe": 18.1, "Pd": 22.0, "Cu": 16.1, "Al": 8.7}}, "structure": {"cell": {"a": 4.243, "c": 6.093}, "sites": [["Ti", "2g", 0, 0.5, 0.2396], ["Fe", "1a", 0, 0, 0], ["Pd", "1c", 0.5, 0.5, 0.5], ["Cu", "1b", 0.5, 0.5, 0], ["Cu", "1d", 0, 0, 0.5], ["Al", "2g", 0, 0.5, 0.759]], "relaxed_in": "r²SCAN", "starting_structure": "a calculated one from the Open Quantum Materials Database"}, "ground_state": {"method": "r²SCAN", "program": "our DFT code", "energy_above_hull_meV_per_atom": 11, "magnetic_order": "antiferromagnetic"}, "run_times": {"this_property": ["Our DFT code, r²SCAN single point with Bader charges (16 atoms, 392 k-points, spin-polarised): 1.7 min on 16 vCPUs (AMD EPYC)."]}}